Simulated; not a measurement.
{"property": "migration barrier of a dopant or an impurity", "host": "HfSiO4", "host_structure": "zircon-type", "guest": "P", "defect": "interstitial P", "charge": -1, "unpaired_electrons": 0, "choice_of_charge": "A rough first look in r²SCAN tried the charges +5, +3, +1 and −1. This one was taken as the lowest of those over part of the gap. It needn't be the stable one at a given Fermi level.", "definition": "The highest point of the lowest path that was found on which the guest can travel without end in at least one direction, counted from the defect's lowest form (a form is a relaxed local minimum), at a fixed charge and spin. As for diffusion in equilibrium, the path needn't pass through that form, though a guest that starts there has to get out of it first. The guest may take a host atom's site while that atom stays beside it (within 3.3 Å for the lowest form, unless the path has a lower one, and about 4.7 Å on the way, or 0.3 Å more in the larger cell). It leaves out the energy to form the defect, and any trapping at others.", "method": "Plane-wave PAW DFT in our DFT code, on the host's r²SCAN lattice, with the supercell fixed and all atoms free. Forms were relaxed from many starts and joined by climbing-image elastic bands, in r²SCAN at 420 eV, in 96 sites with one mean-value k-point. The search then went on from its low forms and hops in 324 sites with the Γ point. In all it took 127 relaxations and 87 bands in r²SCAN. r²SCAN's barrier is from single points on the deciding structures, at 520 eV with one mean-value k-point. HSE06's adds to each of those the change from r²SCAN to HSE06 in the 96-site cell, where both relaxed the forms and the bands. HSE06 had no search of its own. The barrier has no spin polarisation. Single points at 420 eV, with the searches' k-points, then tested the lowest form and the highest saddle against r²SCAN's triplet and, if that lay under 2.5 eV above, against a start with opposite spins. Warnings about magnetism can come from those. A charged cell has a uniform background, and no correction, which would nearly cancel in a barrier. There is no zero-point, thermal, spin–orbit or added dispersion term.", "known_errors": "Against measured barriers of interstitials, r²SCAN missed 13 in covalent semiconductors, mostly silicon, by 0.11 eV on average (at worst 0.75 too low); 5 of H, Li and He in TiO₂, SnO₂ and In₂O₃ by 0.42 eV on average (at worst 1.15 too low); and 10 loosely measured ones, most in nitrides, by 0.43 eV on average (at worst 1.15 too low). HSE06 did about as well. None was of a halogen or in HfO₂, ZrO₂ or Al₂O₃, and a measured barrier can include trapping or be along a harder direction. The search can miss a lower form or path. A second one, with other random starts and twice the effort, moved 3 of 97 barriers by over 0.1 eV. VASP, on the same structures, came within 0.02 eV of 18 r²SCAN barriers of closed-shell defects in hosts with a gap, on average, and 0.11 at worst.", "migration_barrier_eV": {"r2SCAN": 0.94, "HSE06": 1.01}, "r2SCAN_barrier_is_for_travel": "along [0 0 1]", "directions": {"about": "These are r²SCAN's as relaxed, and those by extent count from form A. Directions and planes are in the conventional cell, and stand for their equivalents, which together may span more dimensions than one path does. All but the lowest had a lighter search, and so are upper bounds.", "r2SCAN_barriers_by_extent_of_travel_eV": {"along [0 0 1]": 0.94, "in all three dimensions": 1.48}, "if_it_never_rests_on_a_host_site": {"r2SCAN_barrier_eV": 0.63, "from_a_form_whose_r2SCAN_energy_is_eV": 0.31, "which_is": "P between the sites. Nearest to the guest are 1 O at 1.80 Å and 1 Si at 2.06 Å."}}, "path": {"about": "Structures and energies here are r²SCAN's as relaxed, before the final single points, and energies count from form A. A letter stands for all of a form's copies by symmetry, and a hop may be taken either way. Up to five of the lowest forms are listed, with those on the path. Other atoms than those named may lie well off their sites.", "forms": {"A": {"r2SCAN_energy_eV": 0.0, "is": "P 0.4 Å from a site of O, with a displaced O atom 1.6 Å from it. Nearest to the guest are 1 O at 1.64 Å and 1 Si at 2.08 Å."}, "B": {"r2SCAN_energy_eV": 0.31, "is": "P between the sites. Nearest to the guest are 1 O at 1.80 Å and 1 Si at 2.06 Å."}, "C": {"r2SCAN_energy_eV": 0.56, "is": "P between the sites. Nearest to the guest are 1 O at 1.84 Å, 1 Si at 2.17 Å and 1 O at 2.20 Å."}, "D": {"r2SCAN_energy_eV": 0.68, "is": "P on a site of O, with a displaced O atom 1.7 Å from it. Nearest to the guest are 1 O at 1.67 Å and 1 Si at 2.05 Å."}, "E": {"r2SCAN_energy_eV": 0.84, "is": "P between the sites. Nearest to the guest are 1 O at 1.68 Å and 1 Si at 2.05 Å."}}, "hops": [{"hop": 1, "between": ["C", "A"], "largest_moves": "O by 1.6 Å and P by 1.5 Å", "r2SCAN_energies_along_it_eV": [0.56, 0.75, 0.88, 0.94, 0.78, 0.21, 0.0]}, {"hop": 2, "between": ["C", "B"], "largest_moves": "P by 1.4 Å", "r2SCAN_energies_along_it_eV": [0.56, 0.76, 0.94, 0.41, 0.31], "is_the_highest": true}, {"hop": 3, "between": ["C", "B"], "largest_moves": "O by 0.9 Å and P by 0.4 Å", "r2SCAN_energies_along_it_eV": [0.56, 0.69, 0.54, 0.32, 0.31]}], "a_sequence_of_hops_that_repeats": [1, 2, 3, 1], "at_the_highest_saddle": "Nearest to the guest are 1 O at 1.79 Å and 1 Si at 2.07 Å."}, "r2SCAN_as_relaxed_by_sites_in_the_supercell_eV": {"96": 0.87, "324": 0.94, "96, for the larger cell's form and saddle": 0.87}, "structures": {"about": "The cells are the host's r²SCAN ones. The atoms are those within 4.5 Å of the guest, in Å from it, as r²SCAN relaxed them. The saddle needn't lie beside the lowest form.", "space_group": "I4_1/amd (141)", "conventional_cell_ang": [[6.582, 0.0, 0.0], [0.0, 6.582, 0.0], [0.0, 0.0, 5.971]], "supercell_ang": [[-9.872, 9.872, 8.957], [9.872, -9.872, 8.957], [9.872, 9.872, -8.957]], "lowest_form": ["P 0.00 0.00 0.00", "O 1.61 -0.02 -0.31", "Si -0.43 -1.66 -1.17", "Hf -0.48 2.31 0.60", "Hf -0.36 -1.35 2.13", "O -0.45 0.80 2.52", "O -0.50 -2.70 0.04", "O 0.80 2.24 -1.41", "O 1.71 -1.41 1.68", "O 1.60 2.17 1.01", "O 0.79 -1.66 -2.24", "O -1.66 2.13 -1.39", "Si 2.85 -1.12 0.43", "O -1.67 -1.53 -2.18", "O -2.44 -1.29 1.58", "Si -0.42 2.03 -2.44", "O -2.51 2.02 0.95", "Hf 2.84 1.84 -0.94", "O -0.41 0.76 -3.47", "O -3.63 -0.09 -0.57", "O 2.80 -2.46 -0.57", "O 3.70 -0.17 -0.68", "Si -3.66 -1.30 0.51", "Si 2.84 2.04 2.04", "Hf 2.94 -1.31 -2.45", "O 2.79 0.75 -2.87", "Si -0.44 2.02 3.55", "O -0.47 3.29 2.51", "O -0.42 -3.43 2.43", "Hf -0.40 -1.34 -4.02", "O 2.81 0.81 3.10", "O 0.81 -1.31 3.98", "O -0.43 4.25 0.12", "Hf -3.71 2.00 -0.98", "O -1.64 -1.31 3.97"], "highest_saddle": ["P 0.00 0.00 0.00", "O -1.47 -0.70 -0.75", "Si -0.75 -1.85 0.54", "Hf -0.87 1.88 -1.16", "O 0.64 2.09 1.06", "Si -0.71 1.57 1.83", "O 2.66 -0.41 0.04", "O 0.43 -2.11 1.71", "O 1.33 1.93 -1.50", "O -2.00 1.85 0.82", "O 1.29 -1.64 -2.14", "O -0.78 0.47 -2.95", "O -0.71 -2.96 -0.64", "Hf 2.55 1.73 0.43", "O -0.76 0.40 3.00", "O -1.99 -1.81 1.59", "Hf -0.84 -1.66 -2.55", "Si 2.50 -1.62 -1.05", "O 2.48 0.44 2.34", "Hf 2.50 -1.66 1.96", "O -2.91 1.72 -1.51", "O 2.49 -2.85 0.02", "Hf -0.77 -1.71 3.46", "Si 2.52 1.72 -2.56", "O -0.77 3.85 -0.70", "O -2.95 -1.79 -2.23", "O -4.09 -0.43 0.00", "O -0.84 2.80 3.01", "O -0.80 2.93 -3.07", "O 3.75 1.67 -1.50", "Hf -4.05 1.66 0.43", "O 2.48 0.47 -3.60", "O 1.31 -1.62 3.88", "Si -0.78 1.65 -4.07"]}, "warnings_in_any_run_including_those_set_aside": {"cutoff_below_recommended": "The cutoff of 420 eV is below the recommended 500 eV.", "changed_orbitals": "An atom's p, d or f electrons moved to other orbitals or atoms between two SCF runs.", "barrier_in_doubt": "The path is highest at an end point, so it has no barrier, to the accuracy of force_tolerance.", "neb_end_point": "The last end point is at least 0.008 eV higher than another geometry on the same side of the energy maximum, so the barrier from this end point is underestimated.", "neb_electronic_states": "The barrier may be based on energies from two different electronic states.", "lost_moment": "An atom or the cell lost its initial magnetic moment."}, "run_times": ["a first look at one charge, with several r²SCAN relaxations side by side, in our DFT code (97 atoms): 416 s on 16 vCPUs (AMD EPYC).", "a stretch of the search, which is many r²SCAN relaxations and elastic bands, in our DFT code, 4 runs (97 to 325 atoms): 1,435 to 6,400 s each on 16 vCPUs (AMD EPYC).", "r²SCAN single point, in our DFT code, 2 runs (97 atoms): 22 to 27 s each on 16 vCPUs (AMD EPYC).", "r²SCAN single point, at the higher cutoff and on the finer mesh, in our DFT code, 2 runs (325 atoms): 146 to 155 s each on 16 vCPUs (AMD EPYC).", "relaxations in r²SCAN and then in HSE06, in our DFT code (97 atoms): 105 s on 16 vCPUs (AMD EPYC).", "elastic bands in r²SCAN and then in HSE06, with their ends' relaxations, in our DFT code (97 atoms): 641 s on 16 vCPUs (AMD EPYC).", "HSE06 single point, in our DFT code (97 atoms): 73 s on 16 vCPUs (AMD EPYC).", "r²SCAN single points that test a closed shell against spin-polarised states, in our DFT code (325 atoms): 423 s on 16 vCPUs (AMD EPYC).", "r²SCAN and HSE06 single points that test a closed shell against spin-polarised states, in our DFT code, 2 runs (97 atoms): 228 to 266 s each on 16 vCPUs (AMD EPYC)."]}